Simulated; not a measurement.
{"material": "amorphous As₃₈Te₆₂", "family": "selector and phase-change alloys", "design": {"base": "Te", "second": "As", "second_percent": 38, "third": null, "third_percent": 0, "fourth": null, "fourth_percent": 0}, "nominal_atomic_percent": {"As": 38.0, "Te": 62.0}, "method": "One cell of this glass. A learned potential (a NEP) made a melt of about 100 atoms at 1400 K. The DFT code then cooled it on r²SCAN+rVV10's own forces, from 1200 to 300 K at 14 K/ps under 0.3 GPa, at Γ, with large-core PAW datasets, a cutoff of 300 eV, a smearing of 0.15 eV, steps of 12 fs and a loose convergence of the electrons. It then relaxed the atoms and the volume at 0 K, with its usual datasets. One cell's values scatter about the glass's. The load was chosen to bring six trial glasses near their measured densities when a learned potential cooled them. So fast a quench leaves more disorder than a real glass has, and the composition may really crystallise or unmix. The DFT code calculated the cells in r²SCAN+rVV10 at Γ, without spin. A cell counts as relaxed if no force is over 0.15 eV/Å. A learned potential proposes how the ions follow a strain or a field, and directions in which it slides are pinned. That can leave one cell's modulus a fifth too high. The moduli are Voigt's averages, an upper bound. Neighbours are counted within 0.4 Å of the sum of their covalent radii but not across four-membered rings, and their means are over the atoms. The mean bond length averages each kind of bond's median. The formation energy is from the elements' crystals, in the same build and at the same cutoff but on their own k-meshes, with no correction. The electrons' responses are plain r²SCAN's. ε∞ and the Born charges are by perturbation theory, on a shifted 2×2×2 mesh. The spectrum is the DFT code's, of independent electrons on a 2×2×2 mesh, with the empty bands raised by HSE06's shift. Tauc's line is fitted where α is 100,000 to 400,000 per cm. The index is at 1550 nm, from that spectrum alone. The index leaves out the defects' absorption, below the Tauc gap or under 0.25 eV in r²SCAN. From that cut up to the foot of the range of Tauc's fit, or to 0.2 eV above the cut if that is higher, ε₂ is capped by a curve of Tauc's form, (1 − cut/E)², which is scaled to meet the spectrum there, so that ε₂ falls to zero with no step. That shape is a choice. The cut, and the share of ε₂ that the cap keeps, are the whole glass's. A nearly gapless cell's index can be a fifth from the others'. In plain r²SCAN this cell's gap is 0.44 eV at Γ, but 0.37 eV on the spectrum's mesh, so a gap at Γ overstates its band gap.", "check_against_measurements": "None of these values has been checked against measurements.", "atoms_in_the_cell": {"As": 38, "Te": 62}, "density_g_per_cm3": 5.383, "youngs_modulus_gpa": null, "mean_coordination": 2.46, "mean_bond_length_angstrom": 2.664, "formation_energy_ev_per_atom": 0.11, "static_dielectric_constant": 25.932, "refractive_index": 4.253, "tauc_gap_ev": 0.763, "bulk_modulus_gpa": null, "shear_modulus_gpa": null, "electronic_dielectric_constant": 16.198, "hse06_gap_between_levels_at_gamma_ev": 0.641, "failures": [], "structure_relaxed_by_dft": {"cubic_cell_side_angstrom": 14.916, "positions_angstrom": {"As": [[11.25, 7.408, 8.862], [1.152, 3.3, 0.375], [12.821, 5.483, 1.039], [14.737, 4.904, 4.99], [5.834, 0.862, 7.55], [3.629, 9.112, 6.457], [4.098, 6.01, 12.983], [5.953, 5.741, 9.318], [6.266, 6.353, 14.217], [6.993, 8.617, 13.358], [4.573, 3.61, 13.616], [11.343, 4.858, 2.987], [6.735, 13.608, 6.639], [13.43, 13.23, 14.378], [11.963, 6.802, 6.563], [9.58, 13.855, 2.848], [6.145, 2.599, 1.88], [0.93, 11.321, 7.549], [3.647, 8.778, 3.985], [2.552, 6.607, 14.868], [5.491, 4.121, 5.664], [7.091, 7.837, 8.657], [4.521, 11.426, 6.544], [4.499, 12.031, 9.008], [10.301, 12.376, 8.017], [4.704, 1.742, 5.511], [0.627, 12.083, 13.716], [2.622, 2.128, 13.68], [6.655, 13.181, 9.079], [3.393, 10.935, 2.676], [7.269, 5.45, 11.462], [13.703, 4.008, 8.128], [8.021, 2.154, 13.404], [0.128, 5.09, 9.892], [2.45, 12.787, 6.239], [12.431, 0.523, 7.003], [9.189, 14.003, 6.487], [0.67, 10.135, 0.347]], "Te": [[11.217, 5.387, 13.896], [2.53, 3.939, 9.782], [8.775, 9.211, 0.227], [13.697, 12.316, 6.419], [3.957, 3.929, 2.542], [10.875, 11.623, 3.068], [6.908, 11.109, 1.627], [7.215, 4.123, 7.745], [2.882, 8.455, 9.686], [0.986, 12.568, 9.847], [10.084, 0.596, 13.851], [4.124, 14.352, 13.53], [2.066, 1.87, 2.392], [9.432, 6.354, 5.81], [10.124, 0.127, 10.797], [12.46, 9.232, 5.703], [3.379, 5.486, 6.625], [8.363, 11.241, 9.43], [2.168, 13.424, 0.423], [6.018, 8.014, 6.229], [1.297, 2.086, 11.42], [9.467, 1.124, 8.115], [1.733, 10.275, 11.406], [8.772, 7.643, 11.637], [11.459, 2.599, 5.79], [2.95, 9.164, 14.353], [6.625, 0.512, 11.817], [11.615, 11.338, 14.266], [1.316, 11.677, 4.067], [5.057, 12.826, 3.296], [11.643, 0.409, 2.236], [0.481, 6.349, 13.223], [7.97, 12.392, 12.62], [13.602, 2.749, 3.958], [5.383, 11.776, 13.07], [9.847, 3.038, 1.843], [1.546, 3.413, 6.273], [5.573, 9.327, 10.2], [0.269, 7.116, 8.203], [11.844, 11.204, 11.456], [6.958, 1.549, 4.188], [1.038, 8.472, 3.716], [5.485, 6.982, 1.734], [9.05, 3.512, 11.34], [9.986, 10.078, 6.736], [14.459, 14.85, 5.402], [13.86, 1.95, 14.733], [8.255, 13.684, 0.442], [12.841, 3.473, 12.684], [13.72, 1.591, 9.082], [9.832, 7.115, 3.132], [7.494, 4.881, 2.269], [3.69, 14.626, 8.689], [12.486, 8.008, 1.604], [11.591, 4.906, 9.592], [1.083, 5.755, 2.878], [5.246, 2.88, 11.169], [13.421, 8.631, 9.75], [13.645, 13.285, 2.08], [13.838, 8.528, 13.949], [8.384, 10.681, 4.045], [12.631, 13.775, 10.779]]}}, "notes_on_the_results": {"why_null": "Values of youngs_modulus_gpa, bulk_modulus_gpa and shear_modulus_gpa that aren't known to be sound are left out."}, "run_times": ["melt and quench on a learned NEP in LAMMPS, and an anneal on PET-MAD-S 1.6, of which only 4 hot melts are used here, 6 runs (100 atoms): 661 to 694 s each on 4 vCPUs (Intel Xeon).", "r²SCAN+rVV10 dynamics in the DFT code, for one of a quench's four stages, 16 runs (100 atoms): 159 to 242 s each on one H100.", "r²SCAN+rVV10 relaxation, 4 runs (100 atoms): 120 to 195 s each on 8 vCPUs (AMD EPYC).", "r²SCAN optical spectrum and HSE06 levels in the DFT code, 4 runs (100 atoms): 134 to 466 s each on 16 vCPUs (AMD EPYC, Intel Xeon).", "r²SCAN+rVV10 elastic constants in the DFT code, with the ions' moves proposed by the learned potential PET-MAD-S 1.6, 4 runs (100 atoms): 185 to 339 s each on 16 vCPUs (AMD EPYC, Intel Xeon).", "r²SCAN response to a field in the DFT code, 4 runs (100 atoms): 23 to 33 s each on one H100.", "r²SCAN+rVV10 force constants in the DFT code, along moves proposed by the learned potential PET-MAD-S 1.6, 4 runs (100 atoms): 100 to 180 s each on 16 vCPUs (AMD EPYC)."]}